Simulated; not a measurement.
{"formula": "AuZr4S8", "space_group": "F-43m", "property": "optical response and colour of a metal", "method": {"name": "r²SCAN", "program": "dft", "known_error": "In our tests on 21 metals, its reflectance near 633 nm missed the measured one by 4 percentage points in the median, but by 19 to 28 in copper, TiN and AuAl₂, and in an earlier test by 38 in VN."}, "notes": ["The spectrum is that of independent particles, without local fields or spin–orbit coupling. The free electrons' damping isn't calculated, but taken as 0.1 eV. The transitions between bands are smeared by 0.1 eV, and their lifetimes, which would smooth peaks and dips, are left out.", "A reflectance is a flat surface's at normal incidence, and the colour is that of its mirror reflection in daylight. They and ε are means over polarisations. The film is free-standing and has that mean ε, and the sunlight is AM1.5G. The sphere is far smaller than the wavelength, and a value for a range is a mean over photon energy.", "The lowest plasmon is taken as the first energy at which ε₁ rises through zero with an ε₂ under 2, or under 5 if that zero is sharp. The strongest peak of energy loss can lie far higher."], "values": {"unscreened_plasma_energy_of_free_electrons_eV": 2.22, "lowest_plasmon_eV": 0.73, "interband_onset_eV": null, "width_of_clear_window_above_plasmon_eV": 0.15, "reflectance_percent": {"450 nm": 32, "550 nm": 39, "633 nm": 33, "650 nm": 32}, "permittivity_at_633_nm": {"ε1": 13, "ε2": 3.3}, "interband_ε2": {"0.5 eV": 1.8, "0.75 eV": 0.52, "1 eV": 1.1, "1.25 eV": 1.9, "1.5 eV": 1.6, "2 eV": 4.0, "3 eV": 8.1, "5 eV": 6.9}, "colour_CIELAB": {"L*": 68, "a*": -8, "b*": 6, "C*": 10}, "sunlight_absorbed_by_an_opaque_piece_percent": 70, "daylight_through_a_10_nm_film_percent": 38, "absorption_of_a_small_sphere_in_water_um2_per_um3": {"400 to 700 nm": 12, "700 to 1350 nm": 2.1}, "mean_interband_ε2_from_800_to_2500_nm": 1.3}, "structure": {"cell": {"a": 10.595}, "sites": [["Au", "4a", 0, 0, 0], ["Zr", "16e", 0.3778, 0.3778, 0.3778], ["S", "16e", 0.1331, 0.1331, 0.1331], ["S", "16e", 0.6198, 0.6198, 0.6198]], "relaxed_in": "r²SCAN", "starting_structure": "a guess, made by putting other elements into another crystal's structure, and relaxing or resizing it with learned potentials"}, "ground_state": {"method": "r²SCAN", "program": "dft", "energy_above_hull_meV_per_atom": 70, "magnetic_order": "none"}, "notes_on_the_results": {"notes": ["With the transitions between bands, the lowest plasmon lies at 0.73 eV, where the mean ε₁ rises through zero and ε₂, with the free electrons' part, is 1.7.", "Up to 8 eV, the mean ε₂ of the transitions between bands has local peaks of 13 at 2.4 eV and 8.5 at 6.4 eV. It is already over 1 at 0.3 eV, the lowest energy that is looked at, so no onset is given. But it falls under 1 higher up. Counting only energies below 5 eV, it stays there longest from 0.61 eV, and that stretch ends at 0.88 eV. It stays under 1 from the plasmon up to 0.88 eV, which is a clear window of 0.15 eV.", "Between 0.5 and 5 eV, a small sphere of it in water absorbs with its most prominent peak at 0.65 eV, where its cross-section for each volume is 28 μm² per μm³ and ε is −3.3 + 2.5i. The sphere's plasmon needs ε₁ near −3.5 and a small ε₂.", "The remaining notes are on the crystal's structure and ground state.", "The ground state's Fermi level lies about 0.6 eV above a gap of about 0.6 eV, with 1 electron between them for every 13 atoms."]}, "run_times": {"this_property": ["r²SCAN single point with independent-particle optics (13 atoms, 6×6×6 k-mesh, 164 bands, k·p interpolation between the k-points): 68 s on 4 vCPUs (AMD EPYC)."]}}